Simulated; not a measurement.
{"formula": "C6H11Cd2Cl5N2O3", "space_group": "P-1", "property": "relaxed structure and formation energy", "method": {"name": "r²SCAN+rVV10", "program": "dft", "known_error": "On molecular and organic crystals with hydrogen in our tests, none with a Hubbard U, it put 14 formation energies 0.1 eV per atom below their measured enthalpies, and made volumes 5% too small, on average. Its competing phases and elements may have used any of our builds. Put on one zero, their energies agreed within 0.13 meV per atom in nine of ten, but about one magnetic run in fifty ended in another state."}, "notes": ["The hull is built from a list of measured and predicted phases of these elements, in the same method. Most of those were relaxed by a learned potential and then loosely by DFT, which in a few left the potential's cell as it was.", "The formation energy leaves out zero-point energy, which matters with so much hydrogen.", "An organic compound can lie far above the hull and still keep, since its bonds change only over high barriers.", "The groups are judged by their atoms' distances, and leave out bonds to metals.", "A label such as N1 counts that element's sites, in the structure's order.", "The formation energy is relative to N₂ molecules, H₂ molecules, hcp Cd, graphite, O₂ molecules and Cl₂ molecules.", "Our list of phases has no other structure of this formula, so none was compared.", "The gap in r²SCAN+rVV10 is typically 20 to 30% too narrow, by our tests."], "structure": {"cell": {"a": 7.478, "b": 10.089, "c": 10.269, "alpha": 73.44, "beta": 81.41, "gamma": 84.9}, "sites": [["N", "2i", 0.1843, 0.1914, 0.4764], ["N", "2i", 0.2366, -0.0084, 0.4371], ["H", "2i", -0.0118, 0.1005, 0.0844], ["H", "2i", 0.0348, 0.3546, 0.5345], ["H", "2i", 0.106, 0.3867, 0.3563], ["H", "2i", 0.1603, 0.1666, 0.2775], ["H", "2i", 0.2354, 0.132, 0.6866], ["H", "2i", 0.2154, 0.7886, 0.4323], ["H", "2i", 0.1855, 0.0562, 0.0314], ["H", "2i", 0.1936, 0.9179, 0.2751], ["H", "2i", 0.3033, 0.8748, 0.6364], ["H", "2i", 0.3781, 0.5703, 0.5118], ["H", "2i", 0.4096, 0.8711, 0.3314], ["Cd", "2i", 0.1517, 0.3511, 0.955], ["Cd", "2i", 0.3489, 0.6714, 0.0328], ["C", "2i", 0.1459, 0.3384, 0.458], ["C", "2i", 0.1893, 0.1237, 0.3814], ["C", "2i", 0.2305, 0.0999, 0.5958], ["C", "2i", 0.264, 0.974, 0.571], ["C", "2i", 0.2657, 0.8853, 0.3641], ["C", "2i", 0.3103, 0.4073, 0.4731], ["O", "2i", 0.1158, 0.1188, 0.0804], ["O", "2i", 0.2672, 0.5263, 0.4983], ["O", "2i", 0.4634, 0.3537, 0.4635], ["Cl", "2i", 0.0626, 0.6763, 0.2081], ["Cl", "2i", 0.1333, 0.6245, 0.8583], ["Cl", "2i", 0.3106, 0.9265, 0.9096], ["Cl", "2i", 0.3618, 0.3866, 0.1282], ["Cl", "2i", 0.4359, 0.316, 0.7975]], "relaxed_in": "r²SCAN+rVV10", "before_relaxation": {"source": "a measured one from the Crystallography Open Database", "space_group": "P-1", "cell": {"a": 7.58, "b": 10.339, "c": 10.371, "alpha": 74.59, "beta": 81.57, "gamma": 83.78}, "sites": [["N", "2i", 0.1886, 0.1943, 0.4728], ["N", "2i", 0.2525, 0.0022, 0.4262], ["H", "2i", 0.0308, 0.1051, 0.0691], ["H", "2i", 0.0503, 0.3525, 0.5264], ["H", "2i", 0.1095, 0.3801, 0.3707], ["H", "2i", 0.2005, 0.1728, 0.2838], ["H", "2i", 0.2117, 0.1184, 0.6762], ["H", "2i", 0.2115, 0.8308, 0.3812], ["H", "2i", 0.213, 0.0839, 0.0313], ["H", "2i", 0.2777, 0.943, 0.254], ["H", "2i", 0.2835, 0.8992, 0.6226], ["H", "2i", 0.352, 0.562, 0.5065], ["H", "2i", 0.413, 0.8631, 0.3528], ["Cd", "2i", 0.1542, 0.3555, 0.9509], ["Cd", "2i", 0.3476, 0.674, 0.0301], ["C", "2i", 0.1479, 0.3389, 0.4585], ["C", "2i", 0.2114, 0.1323, 0.374], ["C", "2i", 0.2179, 0.1015, 0.5919], ["C", "2i", 0.2576, 0.981, 0.5622], ["C", "2i", 0.2922, 0.9009, 0.3465], ["C", "2i", 0.3088, 0.4066, 0.4735], ["O", "2i", 0.1345, 0.1284, 0.0712], ["O", "2i", 0.2649, 0.5237, 0.4985], ["O", "2i", 0.4607, 0.3542, 0.4637], ["Cl", "2i", 0.0674, 0.6775, 0.2032], ["Cl", "2i", 0.1241, 0.6204, 0.8627], ["Cl", "2i", 0.3043, 0.917, 0.907], ["Cl", "2i", 0.3658, 0.3936, 0.1227], ["Cl", "2i", 0.4346, 0.3127, 0.8024]]}}, "values": {"formation_energy_eV_per_atom": -0.67, "energy_above_hull_meV_per_atom": 146, "cohesive_energy_eV_per_atom": 4.09, "band_gap_eV": 4.72, "gap_is_direct": true, "least_direct_gap_eV": 4.72, "density_g_per_cm3": 2.54, "volume_Å3_per_atom": 12.64, "magnetic_order": "none", "covalent_groups_of_non_metals_per_formula_unit": {"C6H9N2O2": 1, "H2O": 1}, "dimensions_of_bonding": 1, "is_polar": false, "nearest_neighbours_Å": {"H–O": 0.98, "H–C": 1.08, "C–O": 1.22, "N–C": 1.33, "H–Cl": 2.13, "Cd–O": 2.35, "Cd–Cl": 2.53}, "neighbours": {"N1 and N2": "3 C at 1.33 to 1.46 Å", "H1": "1 O at 0.98 Å, facing 1 Cl at 2.26 Å (O–H···Cl 176°)", "H2, H3, H4, H5, H6, H8, H9 and H11": "1 C at 1.08 to 1.09 Å", "H7": "1 O at 0.98 Å, facing 1 Cl at 2.13 Å (O–H···Cl 173°)", "H10": "1 O at 1.02 Å, facing 1 O at 1.56 Å (O–H···O 175°)", "Cd1": "1 O at 2.35 Å and 5 Cl at 2.53 to 2.69 Å [CdOCl₅ octahedron, angles 79 to 98°]", "Cd2": "6 Cl at 2.54 to 2.76 Å [CdCl₆ octahedron, angles 81 to 100°]", "C1": "2 H at 1.09 Å (109° apart), 1 N at 1.45 Å and 1 C at 1.51 Å (N–C–C 111°)", "C2": "1 H at 1.08 Å and 2 N at 1.33 and 1.34 Å (N–C–N 108°)", "C3 and C4": "1 H at 1.08 Å, 1 C at 1.36 Å and 1 N at 1.38 Å (C–C–N 107°)", "C5": "3 H at 1.09 Å and 1 N at 1.46 Å", "C6": "2 O at 1.22 and 1.30 Å (126° apart) and 1 C at 1.51 Å", "O1": "2 H at 0.98 Å (106° apart) and 1 Cd at 2.35 Å", "O2": "1 H at 1.02 Å and 1 C at 1.30 Å", "O3": "1 C at 1.22 Å", "Cl1 and Cl5": "2 Cd at 2.53 to 2.59 Å (93 to 94° apart)", "Cl2 and Cl4": "3 Cd at 2.65 to 2.76 Å", "Cl3": "1 H at 2.13 Å (bonded to another atom) and 1 Cd at 2.54 Å"}, "shortest_distances_of_other_pairs_Å": {"Cd–Cd": 3.74}, "lowest_mixture_of_other_formulas": [{"formula": "NH4CdCl3", "space_group": "Pnma", "share_of_atoms": 0.466, "formation_energy_eV_per_atom": -0.954, "structure_is_from": "the Materials Project"}, {"formula": "C", "share_of_atoms": 0.19}, {"formula": "H2O", "space_group": "R-3", "share_of_atoms": 0.155, "formation_energy_eV_per_atom": -1.067, "structure_is_from": "the Materials Project"}, {"formula": "NH4Cl", "space_group": "P-43m", "share_of_atoms": 0.103, "formation_energy_eV_per_atom": -0.706, "structure_is_from": "the Materials Project"}, {"formula": "CdCO3", "space_group": "R-3c", "share_of_atoms": 0.086, "formation_energy_eV_per_atom": -1.547, "structure_is_from": "the Materials Project"}], "energy_above_that_mixture_meV_per_atom": 146}, "measured": ["Measured at an unlisted temperature: a = 7.580 Å, b = 10.339 Å, c = 10.371 Å, α = 74.59°, β = 81.57° and γ = 83.78° (Shi et al., Acta Crystallographica E, 2007; COD 2214840). The relaxed volume is 5.1% smaller. In the measured cell, the relaxed fractional coordinates put every atom but H within 0.29 Å of its measured place, and every H within 0.70 Å. A measured place of H is often rough, above all where it was found with X-rays, which hardly see H and put it too near the atom that it is bonded to.", "Measured: volume 13.33 Å³/atom (296 K, diffraction)."], "notes_on_the_results": {"notes": ["DFT reaches this structure both by itself and after a learned potential has taken the relaxation's first steps. No distortion of lower symmetry was looked for, except any that an order of spins or orbitals brings, so the crystal may be unstable against one.", "Its volume ends 5% smaller than in the measured structure from which it began. The calculation leaves out thermal and zero-point expansion.", "Through its 1 O and 5 Cl, Cd1 shares edges with 4 Cd. Through its 6 Cl, Cd2 shares edges with 4 Cd. That count leaves out N and C.", "The strongest bonds, judged by their lengths, form chains and separate C₆H₉O₂N₂ groups, and the shortest contact between those is H–O at 1.56 Å. That joins two of one kind of part, and not parts of different kinds. Between atoms other than H it is O–O at 2.57 Å.", "No moments survive from a start with parallel spins.", "The band gap is direct, at the zone-boundary point k = (0, 0.5, 0). The valence bands are as high at the zone-boundary point k = (0, 0, 0.5), to within 0.01 eV. Here k is in the reciprocal axes of the conventional cell."]}, "run_times": {"relaxation_and_ground_state": ["The learned potential PET-MAD, first guess at the structure, which DFT may not use (58 atoms): 46 s on 4 vCPUs (AMD EPYC).", "r²SCAN+rVV10 single point, 2 runs (58 atoms, 12 k-points, spin-polarised): 18 to 20 s each on 16 vCPUs (AMD EPYC).", "r²SCAN+rVV10 relaxation, 3 runs (58 atoms): from 27 s (60 k-points, 2 steps) to 49 s (12 k-points, 14 steps) on 16 vCPUs (AMD EPYC), summing to 1.9 min.", "r²SCAN+rVV10 single point with band energies, 2 runs (58 atoms, 12 k-points): 11 s (bands at 14 k-points) and 33 s (bands at 66 k-points) on 16 vCPUs (AMD EPYC).", "Together these used 55 vCPU-minutes."]}}